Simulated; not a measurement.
{"formula": "Mg15In", "space_group": "P-6m2", "property": "electric field gradients and quadrupole couplings", "method": {"name": "r²SCAN", "program": "dft", "known_error": "In our tests on 74 crystals, 83 quadrupole couplings of various elements lay typically 10% from the measured ones, and within 25% four times in five, though small ones can be far off."}, "notes": ["The gradients are for atoms at rest. Vzz is the tensor's principal value of largest size. A coupling is the size of eQVzz/h, for the isotope's tabulated quadrupole moment Q (Stone, IAEA, INDC(NDS)-0833, 2021). A site's number counts its element's sites in the structure's order.", "Spin–orbit coupling is left out, which can move the gradients at and beside In. In our tests it moved some heavy elements' by next to nothing, and Bi's in Bi₂Se₃ by over half."], "caution": "Some of these results are doubtful; see the notes after them.", "values": {"sites": {"Mg1": {"Vzz_1e21_V_per_m2": -0.09, "asymmetry": 0.0, "isotope": "25Mg", "quadrupole_coupling_size_MHz": 0.428, "highest_NQR_line_MHz": 0.128}, "Mg2": {"Vzz_1e21_V_per_m2": 0.02}, "Mg3": {"Vzz_1e21_V_per_m2": null}, "Mg4": {"Vzz_1e21_V_per_m2": 0.32, "asymmetry": 0.17, "isotope": "25Mg", "quadrupole_coupling_size_MHz": 1.53, "highest_NQR_line_MHz": 0.458}, "Mg5": {"Vzz_1e21_V_per_m2": 0.2, "asymmetry": 0.33, "isotope": "25Mg", "quadrupole_coupling_size_MHz": 0.98, "highest_NQR_line_MHz": 0.288}, "In": {"Vzz_1e21_V_per_m2": 0.77, "asymmetry": 0.0, "Vzz_axis": "along c", "isotope": "115In", "quadrupole_coupling_size_MHz": 14.4, "highest_NQR_line_MHz": 2.4}}}, "structure": {"cell": {"a": 6.36, "c": 10.282}, "sites": [["Mg", "1a", 0, 0, 0], ["Mg", "2h", "1/3", "2/3", 0.2484], ["Mg", "3j", 0.5005, 0.4995, 0], ["Mg", "3k", 0.4989, 0.5011, 0.5], ["Mg", "6n", 0.8329, 0.1671, 0.2506], ["In", "1b", 0, 0, 0.5]], "relaxed_in": "r²SCAN", "starting_structure": "a calculated one, made by putting other elements into a structure from the Materials Project or the Crystallography Open Database and relaxing it with the learned potential PET-OMat"}, "ground_state": {"method": "r²SCAN", "program": "dft", "energy_above_hull_meV_per_atom": 3, "magnetic_order": "none"}, "notes_on_the_results": {"notes": ["In 10²¹ V/m², Vzz comes out as −0.08 (asymmetry 0.49) at Mg3. That isn't given as a value, since it changes much with the k-points.", "At In, a coarser mesh of k-points changes the gradient by 5%.", "By Löwdin's projections, In's p orbital along the axis of Vzz holds 1.26 electrons, and the two across it 1.23 each on average. These counts move charge from anions to cations, so they compare only between sites with like neighbours, and to about 0.03 electron. In our tests an imbalance of under 0.2 electron followed the gradient poorly.", "At Mg1, Mg2, Mg4 and Mg5, a coarser mesh of k-points may change the gradient by up to a quarter, or by 0.04 × 10²¹ V/m² where it is small.", "At Mg2 the asymmetry comes out as 0.00, and 25Mg's coupling and highest NQR line as 0.102 and 0.031 MHz. Only Vzz is given as a value, and it shows only that the gradient is near zero, since in a metal so small a one may be mostly the k-mesh's noise."]}, "run_times": {"this_property": ["r²SCAN single point with electric field gradients (16 atoms, 700 k-points): 13 s on 16 vCPUs (AMD EPYC).", "r²SCAN single point with electric field gradients (16 atoms, 320 k-points): 21 s on 4 vCPUs (AMD EPYC).", "r²SCAN single point (16 atoms, 847 k-points): 20 s on 16 vCPUs (AMD EPYC).", "Together these used 10 vCPU-minutes."]}}